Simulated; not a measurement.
{"formula": "C8H9BrO2", "space_group": "Pnma", "property": "band gap", "method": {"name": "HSE06, without phonons or spin–orbit coupling, but for the values that name the coupling", "program": "dft", "known_error": "In our tests on crystals of molecules or rare-gas atoms, HSE06's gap was 2 to 4.6 eV narrower than our G₀W₀'s and 3.8 narrower than one measured band gap, though 0.3 above one edge of absorption."}, "notes": ["Coordinates of k are in the reciprocal axes of the conventional cell."], "values": {"band_gap_eV": 4.54, "gap_type": "indirect", "valence_top_at": "Γ", "conduction_bottom_at": "zone-boundary point k = (0, 0.5, 0.5)", "least_direct_gap_eV": 4.76, "least_direct_gap_at": "Γ", "band_gap_with_spin_orbit_eV": 4.54}, "structure": {"cell": {"a": 11.79, "b": 13.254, "c": 4.992}, "sites": [["C", "4c", 0.0651, 0.25, 0.1134], ["C", "4c", 0.4041, 0.25, 0.7915], ["C", "8d", 0.0266, 0.1583, 0.0181], ["C", "8d", 0.0545, 0.6596, 0.1862], ["C", "8d", 0.1704, 0.5615, 0.4796], ["H", "4c", 0.3435, 0.25, 0.954], ["H", "8d", 0.056, 0.0867, 0.0958], ["H", "8d", 0.1373, 0.5944, 0.6643], ["H", "8d", 0.1865, 0.0186, 0.5084], ["H", "8d", 0.249, 0.5998, 0.4225], ["O", "8d", 0.0885, 0.5672, 0.2701], ["Br", "4c", 0.1784, 0.25, 0.3869]], "relaxed_in": "r²SCAN+rVV10", "starting_structure": "a measured one from the Crystallography Open Database"}, "ground_state": {"method": "r²SCAN+rVV10", "program": "dft", "energy_above_hull_meV_per_atom": 241, "band_gap_eV": 3.73, "magnetic_order": "none"}, "notes_on_the_results": {"notes": ["Spin–orbit coupling doesn't change the gap in r²SCAN on this structure, and so is taken not to change HSE06's."]}, "run_times": {"this_property": ["HSE06 single point with band energies (80 atoms, 8 k-points, bands at 4 k-points): 36 s on 32 vCPUs (Intel Xeon).", "r²SCAN single point, 2 runs (80 atoms): 16 s (12 k-points) and 21 s (60 k-points) on 16 vCPUs (Intel Xeon).", "r²SCAN single point with band energies, 2 runs (80 atoms, 12 k-points): 9 s (bands at 8 k-points) and 52 s (bands at 37 k-points) on 16 vCPUs.", "r²SCAN+SOC single point with band energies (80 atoms, 12 k-points, with a search for the band edges over many further k-points): 30 s on 16 vCPUs (AMD EPYC).", "Together these used 53 vCPU-minutes.", "Of these, the runs added for a study of the band edges with spin–orbit coupling (methods run: r²SCAN, r²SCAN+SOC) used 34 vCPU-minutes.", "A calculation may also rest on runs that weren't added for it."]}}